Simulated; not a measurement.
{"material": "amorphous SiO₂/largely crystalline HfO₂ with an oxide layer of 50% Al and 50% W", "family": "dipole layers between amorphous silica and largely crystalline hafnia", "design": {"dopant": "Al", "codopant": "W", "share": 50}, "added_cations_1e14_per_cm2": {"Al": 3.63, "W": 3.63}, "method": "Learned potentials made this structure. NEP89 quenched the two films, and PET-MAD relaxed them, and then, with every mass set to 25 u, melted the middle of the stack at 5000 K, held it at 3200 K for 4.5 ps, cooled it to 1400 K in 9 ps and then to 100 K, and relaxed it. r²SCAN at 500 eV (PAW, Γ point, dipole correction) then relaxed it for up to 12 steps, towards 0.12 eV/Å. Atoms tagged 0 stayed where the potentials put them, and those tagged 2 moved as one body. The undoped stacks' and crystalline oxides' values were calculated beforehand in the DFT code, with the same PAW files. A threshold shift is the vacuum step of a blank, which is the same stack with a layer of HfO₂, less this stack's.", "check_against_measurements": "This method missed its check: for six elements, differences between mean shifts were 0.32 V off, where 0.25 was allowed and predicting no change gives 0.44. That supports a large change's direction, and not its size. The other quantities are unchecked. Measured with Al alone, in other stacks: +40 mV for each 10¹⁴/cm² (Suarez-Segovia et al., IEEE Electron Device Letters), and +0.12 V for 0.56 nm of its oxide (Zheng et al., IEEE Transactions on Electron Devices, 2022). No measured shift was compared for W.", "limits": "There is no silicon channel, gate metal or fixed charge, and the layer was put at the interface by hand. The potentials have no explicit long-range electrostatics. PET-MAD's energies favour large dipoles more than r²SCAN's do, so it probably exaggerates differences between layers. The slab's free faces can set its gap. The melt's height is fixed by an assumed volume for each oxide, which the added thickness mostly repeats.", "note": "This is one small glass. Its step scatters from glass to glass by 0.6 to 1.2 V, depending on the layer, so only the mean of many is a prediction. A state's shares are as the DFT code divides it among the atoms, and another division would give other shares.", "zero_of_the_shifts": "The blank only adds HfO₂ to HfO₂, which should shift nothing, yet its vacuum step lies 0.26 ± 0.05 V from that of the stack with no layer, for an unknown cause. So the zero of these shifts is unsure by about that much, and those from the blank were mostly more negative than the measured ones.", "threshold_shift_of_all_cells_V": {"mean": 0.095, "standard_error": 0.073, "cells": 124, "mean_from_the_stack_with_no_layer": 0.362}, "r2SCAN": {"vacuum_step_hafnia_less_silica_eV": -1.434, "slab_gap_eV": 2.554, "highest_filled_state_shares": {"Si": 0.0, "O": 0.95, "Hf": 0.04, "W": 0.0, "Al": 0.0}, "lowest_empty_state_shares": {"Si": 0.0, "O": 0.38, "Hf": 0.03, "W": 0.58, "Al": 0.01}, "threshold_shift_V": 0.015, "largest_force_left_eV_per_angstrom": 0.112, "dopants": {"Al": {"effective_coordination_number": 4.14, "oxygen_bond_angstrom": 1.799, "share_of_its_oxygens_on_Si": 0.29, "share_of_its_oxygens_on_Hf": 0.71}, "W": {"effective_coordination_number": 4.67, "oxygen_bond_angstrom": 1.848, "share_of_its_oxygens_on_Si": 0.11, "share_of_its_oxygens_on_Hf": 0.61}}, "Si_O_Si_bridges": 41, "oxygens_on_one_Si": 14, "O_O_bonds": 0}, "structure_from_the_learned_potentials": {"cell_angstrom": [10.5, 10.5, 30.0], "elements": "Si O O Si Si Si Si O O Si Si O Si O O O O O O Si O O Si O O O O Si O Si O Si O O O O O O Si O O O Si O Si O Si Si O Si O Si Si O O Si O O O O O O O Si O Si O O O O O O O O O Hf Hf Hf O O O Hf O Hf O Hf O Hf Hf Hf O O O Hf O O Hf Hf O O Hf Hf O O O Hf O O Hf O O Hf O O O O O Hf Hf O O Hf O O Hf O O Hf Hf O O O O O O O O O O O Hf O O O O W O W O O Al O O W Al O O O Al W O Al O O O O O O O O", "tags": "00011000001101010111011001100101111101110100111110001101111001001010101012121222221222212211211211212121112211121121212211221222211121121121112211111111111111111111111111", "positions_angstrom": [[0.76, 0.581, 6.145], [4.452, 4.374, 8.311], [8.65, 3.185, 7.034], [3.378, 4.05, 14.832], [9.441, 4.182, 10.843], [4.683, 7.5, 6.844], [5.706, 1.906, 6.237], [0.191, 9.733, 6.851], [2.17, 0.05, 5.492], [8.631, 1.666, 6.445], [6.219, 7.228, 10.832], [4.611, 7.228, 10.592], [9.533, 9.768, 7.994], [9.111, 5.703, 11.36], [4.379, 6.017, 6.231], [0.303, 3.806, 11.713], [1.183, 1.844, 7.07], [3.358, 1.867, 12.381], [0.65, 6.074, 12.972], [7.143, 2.288, 12.017], [5.341, 3.475, 5.973], [5.688, 10.115, 9.523], [7.279, 6.581, 13.558], [3.704, 10.429, 7.747], [3.813, 7.754, 8.2], [4.575, 9.937, 11.892], [10.39, 8.046, 11.302], [9.352, 4.511, 7.638], [2.787, 3.875, 6.334], [0.794, 4.451, 13.142], [4.206, 8.718, 5.854], [6.994, 4.892, 18.358], [10.397, 9.816, 9.415], [4.897, 3.941, 14.349], [5.735, 2.905, 11.51], [7.008, 0.714, 11.598], [7.197, 1.58, 5.694], [6.804, 8.666, 11.299], [3.175, 4.426, 9.367], [6.465, 6.357, 12.191], [8.646, 0.603, 7.687], [3.581, 4.006, 10.846], [1.56, 3.396, 7.281], [2.054, 3.38, 8.827], [3.296, 7.349, 9.645], [3.997, 3.142, 18.436], [9.938, 6.809, 12.2], [4.195, 2.566, 11.224], [2.188, 8.442, 10.067], [7.62, 7.162, 7.993], [9.89, 1.242, 5.452], [4.726, 0.668, 8.777], [5.989, 10.052, 11.136], [0.431, 4.157, 16.961], [8.622, 8.436, 7.99], [0.827, 9.16, 10.583], [7.044, 6.79, 9.493], [4.011, 1.56, 9.92], [7.509, 5.225, 14.315], [9.582, 4.357, 9.234], [0.354, 4.46, 7.002], [1.444, 10.196, 11.724], [4.675, 0.869, 5.517], [4.265, 4.461, 6.686], [7.321, 2.461, 13.599], [3.661, 10.243, 6.122], [2.555, 5.916, 9.51], [8.454, 5.859, 7.409], [2.288, 4.111, 13.627], [5.608, 1.663, 7.854], [8.299, 3.102, 11.188], [6.298, 7.531, 7.106], [10.083, 3.11, 19.174], [6.474, 1.588, 24.546], [0.114, 8.925, 13.977], [5.036, 1.587, 23.02], [6.682, 3.609, 15.107], [10.292, 5.083, 23.016], [6.148, 10.336, 22.734], [8.919, 5.082, 24.484], [3.623, 6.843, 22.541], [10.286, 1.587, 23.017], [9.968, 5.083, 20.905], [5.034, 8.589, 23.026], [3.621, 10.34, 22.538], [7.622, 10.336, 24.118], [8.881, 3.327, 22.533], [4.798, 6.786, 20.14], [7.624, 6.835, 24.119], [7.625, 3.332, 24.116], [4.846, 9.984, 14.796], [6.751, 3.418, 19.122], [3.663, 8.592, 24.498], [8.893, 8.713, 15.058], [7.432, 5.061, 21.146], [8.874, 6.837, 22.534], [8.851, 0.357, 17.169], [8.511, 0.033, 20.443], [1.222, 8.588, 24.545], [1.181, 6.609, 17.702], [2.372, 6.837, 24.123], [0.302, 5.142, 18.944], [6.157, 3.336, 22.725], [10.196, 7.231, 19.573], [7.386, 9.694, 16.217], [3.349, 3.38, 20.396], [0.908, 3.335, 22.725], [6.48, 5.083, 24.546], [3.588, 10.406, 20.26], [9.266, 0.186, 14.95], [6.571, 4.745, 16.847], [2.373, 3.335, 24.12], [3.177, 5.276, 15.833], [7.995, 8.626, 20.53], [0.901, 6.837, 22.732], [10.056, 10.424, 18.954], [0.899, 10.338, 22.732], [8.405, 6.642, 20.441], [2.369, 10.338, 24.122], [8.915, 8.587, 24.489], [7.39, 1.667, 20.877], [3.007, 6.903, 16.832], [3.664, 1.588, 24.495], [3.63, 3.334, 22.537], [8.481, 3.498, 20.527], [6.149, 6.838, 22.735], [1.228, 5.084, 24.546], [10.286, 8.588, 23.018], [5.041, 5.084, 23.022], [2.115, 9.31, 19.563], [4.833, 0.696, 18.658], [3.148, 0.399, 16.761], [8.871, 10.338, 22.532], [4.757, 8.732, 20.794], [5.709, 2.019, 16.349], [6.475, 8.586, 24.548], [4.607, 4.956, 20.889], [2.358, 10.399, 13.985], [1.222, 1.59, 24.547], [8.589, 5.182, 18.714], [0.682, 8.535, 18.384], [10.029, 1.406, 20.974], [3.668, 5.086, 24.49], [8.915, 1.582, 24.491], [8.534, 2.622, 16.182], [4.148, 1.866, 17.14], [2.182, 1.576, 19.954], [0.26, 0.246, 13.648], [1.973, 8.794, 16.746], [8.794, 7.291, 13.318], [3.095, 0.175, 12.332], [6.878, 7.798, 14.625], [7.548, 0.691, 18.639], [10.296, 2.9, 15.916], [5.93, 8.908, 15.689], [0.724, 1.753, 14.623], [6.467, 6.322, 19.093], [1.929, 4.55, 19.834], [0.459, 1.579, 19.458], [3.191, 9.436, 15.374], [10.278, 4.01, 14.36], [6.168, 1.706, 19.541], [4.764, 1.701, 20.848], [4.579, 8.33, 16.631], [0.161, 1.474, 17.097], [9.732, 0.773, 12.404], [3.679, 6.638, 18.664], [3.129, 2.755, 15.836], [9.675, 8.869, 16.898], [2.996, 7.807, 14.72]]}, "structure_after_r2SCAN": {"cell_angstrom": [10.5, 10.5, 30.0], "elements": "Si O O Si Si Si Si O O Si Si O Si O O O O O O Si O O Si O O O O Si O Si O Si O O O O O O Si O O O Si O Si O Si Si O Si O Si Si O O Si O O O O O O O Si O Si O O O O O O O O O Hf Hf Hf O O O Hf O Hf O Hf O Hf Hf Hf O O O Hf O O Hf Hf O O Hf Hf O O O Hf O O Hf O O Hf O O O O O Hf Hf O O Hf O O Hf O O Hf Hf O O O O O O O O O O O Hf O O O O W O W O O Al O O W Al O O O Al W O Al O O O O O O O O", "tags": "00011000001101010111011001100101111101110100111110001101111001001010101012121222221222212211211211212121112211121121212211221222211121121121112211111111111111111111111111", "positions_angstrom": [[0.76, 0.581, 6.145], [4.452, 4.374, 8.311], [8.65, 3.185, 7.034], [3.344, 3.916, 14.717], [9.409, 4.113, 10.817], [4.683, 7.5, 6.844], [5.706, 1.906, 6.237], [0.191, 9.733, 6.851], [2.17, 0.05, 5.492], [8.631, 1.666, 6.445], [6.181, 7.164, 10.807], [4.575, 7.167, 10.58], [9.533, 9.768, 7.994], [9.062, 5.624, 11.346], [4.379, 6.017, 6.231], [0.272, 3.732, 11.664], [1.183, 1.844, 7.07], [3.345, 1.827, 12.374], [0.631, 6.023, 12.897], [7.135, 2.199, 11.96], [5.341, 3.475, 5.973], [5.669, 10.082, 9.498], [7.238, 6.444, 13.495], [3.704, 10.429, 7.747], [3.813, 7.754, 8.2], [4.509, 9.891, 11.84], [10.34, 7.983, 11.234], [9.352, 4.511, 7.638], [2.787, 3.875, 6.334], [0.753, 4.4, 13.077], [4.206, 8.718, 5.854], [6.88, 4.749, 18.23], [10.386, 9.809, 9.406], [4.854, 3.792, 14.207], [5.73, 2.841, 11.476], [6.976, 0.629, 11.564], [7.197, 1.58, 5.694], [6.735, 8.598, 11.313], [3.178, 4.412, 9.368], [6.43, 6.24, 12.124], [8.646, 0.603, 7.687], [3.584, 3.987, 10.845], [1.56, 3.396, 7.281], [2.054, 3.38, 8.827], [3.274, 7.318, 9.626], [3.881, 2.982, 18.287], [9.903, 6.745, 12.145], [4.18, 2.536, 11.216], [2.165, 8.406, 10.055], [7.62, 7.162, 7.993], [9.89, 1.242, 5.452], [4.726, 0.668, 8.777], [5.938, 9.988, 11.111], [0.396, 4.002, 16.86], [8.622, 8.436, 7.99], [0.795, 9.107, 10.55], [7.033, 6.771, 9.478], [3.987, 1.541, 9.91], [7.482, 5.088, 14.24], [9.582, 4.357, 9.234], [0.354, 4.46, 7.002], [1.389, 10.156, 11.692], [4.675, 0.869, 5.517], [4.265, 4.461, 6.686], [7.336, 2.347, 13.537], [3.661, 10.243, 6.122], [2.53, 5.892, 9.484], [8.454, 5.859, 7.409], [2.241, 4.038, 13.54], [5.608, 1.663, 7.854], [8.278, 3.014, 11.12], [6.298, 7.531, 7.106], [9.96, 2.936, 19.031], [6.314, 1.419, 24.398], [0.04, 8.832, 13.871], [4.876, 1.418, 22.872], [6.619, 3.475, 15.016], [10.131, 4.913, 22.868], [5.988, 10.166, 22.585], [8.759, 4.912, 24.336], [3.462, 6.673, 22.393], [10.126, 1.417, 22.869], [9.829, 4.915, 20.758], [4.874, 8.419, 22.878], [3.46, 10.171, 22.39], [7.461, 10.166, 23.97], [8.72, 3.157, 22.385], [4.694, 6.621, 20.028], [7.464, 6.665, 23.97], [7.465, 3.162, 23.968], [4.778, 9.818, 14.691], [6.641, 3.264, 18.973], [3.503, 8.423, 24.35], [8.807, 8.608, 14.945], [7.307, 4.892, 20.989], [8.714, 6.667, 22.386], [8.772, 0.234, 17.034], [8.384, -0.122, 20.288], [1.062, 8.418, 24.397], [1.088, 6.445, 17.583], [2.211, 6.667, 23.975], [0.188, 4.982, 18.817], [5.997, 3.166, 22.577], [10.09, 7.078, 19.45], [7.304, 9.571, 16.097], [3.234, 3.215, 20.255], [0.748, 3.165, 22.577], [6.32, 4.914, 24.398], [3.477, 10.238, 20.11], [9.178, 0.082, 14.834], [6.433, 4.629, 16.724], [2.213, 3.165, 23.971], [3.184, 5.134, 15.735], [7.87, 8.472, 20.37], [0.74, 6.667, 22.584], [9.958, 10.287, 18.805], [0.738, 10.168, 22.584], [8.282, 6.484, 20.295], [2.209, 10.168, 23.974], [8.755, 8.417, 24.341], [7.248, 1.49, 20.741], [2.913, 6.741, 16.726], [3.504, 1.418, 24.346], [3.469, 3.164, 22.389], [8.351, 3.324, 20.378], [5.989, 6.668, 22.587], [1.068, 4.915, 24.397], [10.125, 8.418, 22.87], [4.88, 4.915, 22.874], [2.0, 9.156, 19.414], [4.746, 0.534, 18.508], [3.043, 0.246, 16.644], [8.711, 10.168, 22.383], [4.618, 8.573, 20.657], [5.634, 1.886, 16.226], [6.315, 8.416, 24.4], [4.476, 4.786, 20.744], [2.286, 10.32, 13.932], [1.062, 1.421, 24.399], [8.479, 5.033, 18.556], [0.57, 8.363, 18.248], [9.892, 1.243, 20.831], [3.508, 4.916, 24.342], [8.754, 1.412, 24.343], [8.452, 2.555, 16.08], [4.06, 1.709, 16.997], [2.063, 1.413, 19.829], [0.172, 0.146, 13.512], [1.896, 8.62, 16.622], [8.741, 7.186, 13.259], [3.047, 0.143, 12.305], [6.804, 7.648, 14.551], [7.454, 0.568, 18.488], [10.214, 2.795, 15.787], [5.855, 8.755, 15.6], [0.606, 1.692, 14.421], [6.359, 6.173, 18.972], [1.802, 4.372, 19.707], [0.345, 1.424, 19.337], [3.113, 9.279, 15.261], [10.229, 3.981, 14.293], [6.054, 1.55, 19.391], [4.639, 1.536, 20.697], [4.487, 8.166, 16.51], [0.084, 1.328, 16.903], [9.614, 0.633, 12.275], [3.585, 6.496, 18.548], [3.063, 2.605, 15.686], [9.599, 8.732, 16.764], [2.894, 7.683, 14.553]]}, "run_times": ["melt and quench of 2 cells with the learned potential PET-MAD, 64 runs (170 atoms): 2,884 to 5,459 s each on 4 vCPUs (AMD EPYC).", "r²SCAN relaxation, 127 runs (170 atoms): 126 to 1,342 s each on 16 vCPUs (AMD EPYC, Intel Xeon).", "HSE06 single point, 4 runs (170 atoms): 478 to 1,537 s each on 16 vCPUs (AMD EPYC, Intel Xeon)."]}